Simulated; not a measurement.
{"formula": "Pb4SeBr6", "space_group": "Imm2", "property": "band gap", "method": {"name": "HSE06, without phonons or spin–orbit coupling, but for the values that name the coupling", "program": "dft", "known_error": "In our tests on ten halides of Tl or Pb, HSE06 without spin–orbit coupling missed the measured gap by 0.3 eV on average, either way."}, "notes": ["HSE06's band edges were sought on its k-mesh, at points where the ground state's bands lie at or near their edges, and where its own levels pointed to a narrower gap. So a place that symmetry doesn't fix is usually taken from those bands, and is only rough.", "The change that spin–orbit coupling makes to the gap is from HSE06 made self-consistent with it.", "In our tests on five halides of Tl or Pb, HSE06's gap with the coupling was 0.4 to 1.0 eV narrower than the measured one.", "Coordinates of k are in the reciprocal axes of the conventional cell."], "values": {"band_gap_eV": 2.73, "gap_type": "indirect, but nearly direct", "valence_top_at": "near k = (0.2, 1, 0)", "conduction_bottom_at": "zone-boundary point k = (0, 0.5, 0.5)", "least_direct_gap_eV": 2.75, "least_direct_gap_at": "zone-boundary point k = (0, 0.5, 0.5)", "band_gap_with_spin_orbit_eV": 2.2, "gap_type_with_spin_orbit": "indirect", "least_direct_gap_with_spin_orbit_eV": 2.28}, "measured": ["The measured optical gap is 2.62 eV, at an unstated temperature, taken here to be of the form with space group Imm2 (quoted by Zhao et al., Dalton Transactions, 2024).", "A measured optical gap includes the effect of vibrations, which usually narrow it, by as much as 1 eV in the widest gaps. The exciton's binding lowers it too, and only some calculations include that. It can lie above a calculated one where the gap is indirect or forbidden, or where it is read from a Tauc plot, which depends on the kind of transition that is assumed.", "Measured: optical gap 1.6 eV (reflection spectra).", "Measured: optical gap 1.6 eV (single crystal, 298 K, approximate value, reflectance)."], "structure": {"cell": {"a": 4.332, "b": 15.765, "c": 9.859}, "sites": [["Pb", "2a", 0, 0, 0], ["Pb", "2b", 0, 0.5, 0.0315], ["Pb", "4d", 0, 0.2452, 0.7776], ["Se", "2a", 0, 0, 0.7147], ["Br", "4d", 0, 0.1189, 0.2949], ["Br", "4d", 0, 0.3102, 0.078], ["Br", "4d", 0, 0.3629, 0.4687]], "relaxed_in": "r²SCAN+rVV10", "starting_structure": "a calculated one from the Materials Project"}, "ground_state": {"method": "r²SCAN+rVV10", "program": "dft", "energy_above_hull_meV_per_atom": 28, "band_gap_eV": 2.28, "band_gap_with_spin_orbit_eV": 1.79, "magnetic_order": "none"}, "run_times": {"this_property": ["HSE06 single point with band energies, 2 runs (11 atoms): 31 s (16 k-points, bands at 4 k-points) and 56 s (60 k-points, bands at 5 k-points) on 16 vCPUs (AMD EPYC).", "HSE06+SOC single point with band energies (11 atoms, 16 k-points, bands at 4 k-points): 3.5 min on 16 vCPUs (AMD EPYC).", "Together these used 79 vCPU-minutes."]}}